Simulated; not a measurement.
{"formula": "Zr2CuBi3", "space_group": "P-4m2", "property": "relaxed structure and formation energy", "method": {"name": "r²SCAN", "program": "dft", "known_error": "On compounds other than oxides and halides in our tests, it missed measured formation enthalpies by 0.06 eV per atom and volumes by 1.6% on average. Its competing phases and elements may have used any of our builds. Put on one zero, their energies agreed within 0.13 meV per atom in nine of ten, but about one magnetic run in fifty ended in another state."}, "notes": ["A learned potential took the relaxation's first steps, and DFT finished it. No distortion of lower symmetry was looked for, except any that an order of spins or orbitals brings, so the crystal may be unstable against one.", "The values with spin–orbit coupling rest on a further run, with no atom moved. All the others leave it out. In our tests on four compounds of Pb, formation energies lay 0.12 eV per atom below measured enthalpies on average without the coupling, and 0.03 below with it.", "The hull is built from a list of measured and predicted phases of these elements, in the same method. Most of those were relaxed by a learned potential and then loosely by DFT, which in a few left the potential's cell as it was.", "In our tests the cohesive energies of 22 transition metals missed by 0.4 eV per atom on average, and a compound carries its elements' errors in proportion.", "Without spin–orbit coupling, which lowers free atoms of Tl, Pb, Bi and Po, the cohesive energy is too high.", "The states at the Fermi level are averaged over about 0.1 eV.", "A label such as Bi1 counts that element's sites, in the structure's order.", "The formation energy is relative to ω-Zr (lower in r²SCAN than its usual form), fcc Cu and rhombohedral Bi.", "Our list of phases has no other structure of this formula, so none was compared."], "caution": "Some of these results are doubtful; see the notes after them.", "structure": {"cell": {"a": 4.039, "c": 8.808}, "sites": [["Zr", "2g", 0, 0.5, 0.2616], ["Cu", "1a", 0, 0, 0], ["Bi", "1b", 0.5, 0.5, 0], ["Bi", "2g", 0, 0.5, 0.6269]], "relaxed_in": "r²SCAN", "before_relaxation": {"source": "a calculated one from the Alexandria database", "space_group": "P-4m2", "cell": {"a": 4.068, "c": 8.823}, "sites": [["Zr", "2g", 0, 0.5, 0.2595], ["Cu", "1a", 0, 0, 0], ["Bi", "1b", 0.5, 0.5, 0], ["Bi", "2g", 0, 0.5, 0.6252]]}}, "values": {"formation_energy_eV_per_atom": -0.24, "energy_above_hull_meV_per_atom": 96, "cohesive_energy_eV_per_atom": 3.93, "band_gap_eV": 0.0, "states_at_fermi_level_per_eV_per_atom": 0.63, "unenhanced_sommerfeld_coefficient_mJ_per_K2_per_mol_of_atoms": 1.49, "density_g_per_cm3": 10.09, "volume_Å3_per_atom": 23.95, "magnetic_order": "none", "list_of_orders": [{"order": "parallel spins", "energy_meV_per_magnetic_atom": -2.9}, {"order": "no moments", "energy_meV_per_magnetic_atom": 0}], "formation_energy_with_spin_orbit_eV_per_atom": -0.214, "band_gap_with_spin_orbit_eV": 0.0, "states_at_fermi_level_with_spin_orbit_per_eV_per_atom": 0.72, "dimensions_of_bonding": 3, "is_polar": false, "nearest_neighbours_Å": {"Cu–Bi": 2.86, "Zr–Bi": 3.02}, "neighbours": {"Zr": "7 Bi (4 at 3.02, 2 at 3.06 and 1 at 3.22 Å) and 2 Cu at 3.06 Å", "Cu": "4 Bi at 2.86 Å and 4 Zr at 3.06 Å", "Bi1": "4 Cu at 2.86 Å and 4 Zr at 3.06 Å", "Bi2": "5 Zr (4 at 3.02 and 1 at 3.22 Å)"}, "shortest_distances_of_other_pairs_Å": {"Bi–Bi": 3.63}, "lowest_mixture_of_other_formulas": [{"formula": "ZrBi2", "space_group": "Pnnm", "share_of_atoms": 0.5, "formation_energy_eV_per_atom": -0.353, "structure_is_from": "the Materials Project"}, {"formula": "ZrBi", "space_group": "Cmcm", "share_of_atoms": 0.333, "formation_energy_eV_per_atom": -0.477, "structure_is_from": "the Materials Project"}, {"formula": "Cu", "share_of_atoms": 0.167}], "energy_above_that_mixture_meV_per_atom": 96}, "notes_on_the_results": {"notes": ["This is the lowest state found from eight collinear starts. The list's distances and energies, per Zr, are from rougher runs with fewer k-points, on the structure relaxed from parallel spins. With the two compared states relaxed and with the full k-points, the lowest of them loses its moments."]}, "run_times": {"relaxation_and_ground_state": ["The learned potential PET-MAD, first guess at the structure, which DFT may not use (6 atoms): 16 s on 4 vCPUs (AMD EPYC).", "r²SCAN single point, 13 runs: from 10 s (6 atoms, 216 k-points, light settings) to 1.9 min (12 atoms, 108 k-points, spin-polarised, light settings) on 4 vCPUs (Intel Xeon), summing to 7.5 min.", "r²SCAN single point (12 atoms, 108 k-points, spin-polarised, light settings): 21 s on 16 vCPUs (Intel Xeon).", "r²SCAN relaxation (6 atoms, 294 k-points, 5 steps): 22 s on 4 vCPUs (Intel Xeon).", "r²SCAN relaxation (6 atoms, 576 k-points, spin-polarised, 4 steps): 42 s on 16 vCPUs (Intel Xeon).", "r²SCAN single point with band energies (6 atoms, 294 k-points, bands at 160 k-points): 33 s on 4 vCPUs (Intel Xeon).", "r²SCAN single point with density of states (6 atoms, 128 k-points, 1,024-point k-mesh for the density of states): 19 s on 4 vCPUs (Intel Xeon).", "r²SCAN+SOC single point with density of states (6 atoms, 128 k-points, 1,024-point k-mesh for the density of states): 19 s on 16 vCPUs (Intel Xeon).", "Together these used 58 vCPU-minutes."]}}